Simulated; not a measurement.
{"formula": "Cs2NaZrI6", "space_group": "C2/m", "property": "magnetic ground state among collinear orders", "method": {"name": "r²SCAN+rVV10", "program": "dft", "known_error": "On insulators without a U in our tests, it told rightly whether a magnet has a net moment or is an antiferromagnet in 124 of 135, missed measured ordered moments by 0.4 μB on average, and gave an order to 9 of 22 that really have none. Its competing phases and elements may have used any of our builds. Put on one zero, their energies agreed within 0.13 meV per atom in nine of ten, but about one magnetic run in fifty ended in another state."}, "notes": ["The moments are spins alone, and a site's is that within a sphere whose radius is about 0.4 of its atom's shortest bond.", "The values with spin–orbit coupling rest on a further run, with no atom moved and the spins started along c. All the others leave it out.", "Without a U, the gap in r²SCAN+rVV10 of a compound with moments on an open d shell can be several times too narrow."], "caution": "Some of these results are doubtful; see the notes after them.", "values": {"magnetic_order": "antiferromagnetic", "kind_of_order_is_decided_in_this_method": false, "net_moment_μB_per_formula_unit": 0.0, "site_moments_μB": {"Zr": [0.66, -0.66]}, "with_spin_orbit": {"sizes_of_spin_moments_μB": {"Zr": 0.66}}, "without_it_on_the_same_k_points": {"sizes_of_spin_moments_μB": {"Zr": 0.66}}, "list_of_orders": [{"order": "the ground state's order (spins opposed in 1/3 of the Zr–Zr pairs at 8.40 Å)", "energy_meV_per_magnetic_atom": -92}, {"order": "parallel spins", "energy_meV_per_magnetic_atom": 0}, {"order": "spins opposed in all of the Zr–Zr pairs at 8.40 Å", "energy_meV_per_magnetic_atom": 14.8}]}, "structure": {"cell": {"a": 14.607, "b": 8.398, "c": 8.52, "beta": 125.63}, "sites": [["Cs", "4i", 0.2524, 0, 0.7506], ["Na", "2a", 0, 0, 0], ["Zr", "2d", 0, 0.5, 0.5], ["I", "4i", 0.2564, 0, 0.2059], ["I", "8j", 0.0261, 0.255, 0.2868]], "relaxed_in": "r²SCAN+rVV10", "starting_structure": "a calculated one from the Alexandria database"}, "ground_state": {"method": "r²SCAN+rVV10", "program": "dft", "energy_above_hull_meV_per_atom": 48}, "notes_on_the_results": {"notes": ["By their coarse meshes of k-points, the list's energies can be several meV off.", "The crystal's relaxation began in space group Fm-3m with 10 atoms in the primitive cell, and didn't keep that symmetry.", "The magnetic order is undecided, since the states that were compared may fill their orbitals differently. The values are for the one that ends lowest. Spins are parallel out to 8.40 Å, and opposed in half of the Zr–Zr pairs at 8.43 Å and in all at 8.52 Å. With its spins parallel, the net moment is 1.00 μB per formula unit, which counts the spin outside the spheres too.", "This is the lowest state found from 11 collinear starts. The list's distances and energies, per Zr, are from rougher runs with fewer k-points, on one structure from earlier in the search, far from the final one. With the two compared states relaxed and with the full k-points, this state lies 24 meV per Zr below parallel spins. In the list, the states at 0 and +14.8 are metals.", "The starting structure's symmetry leaves electrons in a partly filled degenerate level, so strains that split it were tried too, and led to this state. Parallel spins weren't found with it split alike, so the difference between the two isn't a coupling of spins alone.", "The ground state's band edges weren't searched for again with spin–orbit coupling, so its gap with that may be too wide."]}}